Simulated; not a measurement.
{"formula": "BaGeB2Se6", "space_group": "P1", "property": "electronic permittivity and Born charges", "method": {"name": "HSE06 perturbation theory, with the ions held, on the structure from r²SCAN", "program": "dft", "known_error": "In our tests of HSE06 on 19 crystals without moments, the electronic permittivity was typically 2% from the measured one, and at worst 35% too low."}, "notes": ["The indices and the reflectance, at normal incidence, hold well below the gap and above the vibrations, and the polarisability is by Clausius and Mossotti's relation. A single permittivity is a mean over directions, and the single index and the reflectance follow from the mean electronic permittivity. The principal indices are listed lowest first, and the birefringence is their spread.", "Tensors have x along a and y in the plane of a and b, and a Born tensor is that of the atom at its site's listed position, with a row for each direction of the field. An element's sites are numbered in the structure's order.", "The structure's stability wasn't tested in HSE06.", "The remaining notes are on the crystal's structure and ground state.", "The gap in r²SCAN is typically 20 to 30% too narrow, by our tests."], "structure": {"cell": {"a": 6.151, "b": 6.289, "c": 6.422, "alpha": 102.78, "beta": 98.16, "gamma": 100.88}, "sites": [["Ba", "1a", 0, 0, 0], ["Ge", "1a", 0.4555, 0.2016, 0.5928], ["B", "1a", 0.185, 0.6051, 0.4301], ["B", "1a", 0.6118, 0.4665, 0.1904], ["Se", "1a", 0.1144, 0.3165, 0.5376], ["Se", "1a", 0.3106, 0.565, 0.1492], ["Se", "1a", 0.3901, 0.8558, 0.6922], ["Se", "1a", 0.5648, 0.1526, 0.2479], ["Se", "1a", 0.7351, 0.4302, 0.8992], ["Se", "1a", 0.8817, 0.7108, 0.3939]], "relaxed_in": "r²SCAN", "starting_structure": "a guess, made by putting other elements into another crystal's structure, and relaxing or resizing it with learned potentials"}, "values": {"electronic_permittivity": 6.52, "refractive_index": 2.55, "principal_refractive_indices": [2.49, 2.522, 2.647], "birefringence": 0.158, "reflectance_below_the_gap": 0.191, "electronic_polarisability_Å3_per_formula_unit": 36.1, "electronic_permittivity_tensor": [[6.34, 0.07, 0.29], [0.07, 6.35, 0.04], [0.29, 0.04, 6.87]], "born_charges_e": [{"site": "Ba", "mean": 3.09, "tensor": [[3.04, 0.05, 0.11], [0.12, 3.09, 0.11], [-0.03, 0.25, 3.12]]}, {"site": "Ge", "mean": 2.57, "tensor": [[2.31, -0.01, -0.18], [-0.34, 2.57, -0.58], [0.41, 0.31, 2.84]]}, {"site": "B1", "mean": 1.58, "tensor": [[1.36, -0.37, -0.19], [0.53, 1.71, 0.44], [0.11, -0.15, 1.67]]}, {"site": "B2", "mean": 1.5, "tensor": [[1.62, 0.25, 0.39], [-0.07, 1.46, 0.06], [-0.43, -0.52, 1.41]]}, {"site": "Se1", "mean": -1.41, "tensor": [[-1.04, 0.15, 0.04], [0.06, -1.84, 0.19], [-0.04, 0.15, -1.34]]}, {"site": "Se2", "mean": -1.41, "tensor": [[-1.69, 0.17, 0.12], [0.06, -1.34, -0.15], [0.11, 0.03, -1.19]]}, {"site": "Se3", "mean": -1.49, "tensor": [[-1.36, -0.04, -0.09], [-0.28, -1.56, -0.3], [-0.34, -0.45, -1.55]]}, {"site": "Se4", "mean": -1.48, "tensor": [[-1.68, -0.08, 0.14], [0.07, -1.23, 0.19], [0.18, 0.14, -1.53]]}, {"site": "Se5", "mean": -1.39, "tensor": [[-1.06, -0.12, 0.07], [-0.01, -1.54, 0.2], [0.07, 0.24, -1.57]]}, {"site": "Se6", "mean": -1.56, "tensor": [[-1.49, 0, -0.42], [-0.15, -1.32, -0.17], [-0.05, 0, -1.87]]}]}, "ground_state": {"method": "r²SCAN", "program": "dft", "energy_above_hull_meV_per_atom": 0, "magnetic_order": "none"}, "run_times": {"this_property": ["HSE06 single point (10 atoms, 18 k-points): 15 s on 16 vCPUs (AMD EPYC).", "HSE06 DFPT permittivity and Born charges with their ground state (10 atoms, 18 k-points, further k-points of its own for the field's response): 5.2 min on 16 vCPUs (AMD EPYC).", "Together these used 88 vCPU-minutes."]}}